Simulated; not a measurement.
{"defect": "a vacancy of N", "place": "6.1 Å into the GaN from interface 2, the N face, (000-1), of GaN against Al₀.₅Ga₀.₅N", "stack": "Al₀.₅Ga₀.₅N on GaN(0001)", "series": ["the N vacancy in a stack of Al₀.₅Ga₀.₅N on GaN(0001), by its depth at interface 1, the Ga face, (0001), of GaN under Al₀.₅Ga₀.₅N"], "model": "The clean cell has 320 atoms and is 12.7 × 11.0 Å in the plane. It repeats 13 Å of GaN and 13 Å of Al₀.₅Ga₀.₅N, with no vacuum. The cell is a coherent (0001) superlattice of 13 Å of GaN and 13 Å of Al₀.₅Ga₀.₅N, with GaN's r²SCAN lattice constant in the plane (a = 3.184 Å). The Al₀.₅Ga₀.₅N is stretched by 1.3%. An alloy is ordered, so that each site's four neighbours have their sublattice's mean composition, and its band edges differ somewhat from a random one's. The stack has no carriers to screen its interfaces' polarisation charges, so each layer has a field, and there is no electron gas. It was built from the ideal lattices, and r²SCAN relaxed its atoms and its period.", "method": "Plane-wave PAW DFT in our DFT code, with waves that fade out about a cutoff of 510 eV and end at 561, the one k-point (¼, ¼, ¼) and 0.01 eV of Gaussian smearing. The meta-GGA r²SCAN and the screened hybrid HSE06 each relaxed all the atoms, at a fixed lattice. The learned potential PET-MAD, which knows no charge, relaxed 86 starts near this site and proposed 32 forms. Rough neutral single points, and then the relaxed states' orbitals, suggested which charges could be stable with the Fermi level between about -0.2 and 3.5 eV on HSE06's scale below. No charge past ±4 was tried, nor past ±2 in a cell that differs from the clean one only by an O atom or an added H. r²SCAN relaxed the likeliest forms, and some that were built by rule, with the charge +3, +2, +1, 0, −1, −2, −3 or −4. In each charge that it held, it also relaxed any new form among the lowest two that another learned potential found from those forms and 32 or more distortions. That search had two rounds, whose starts and forms are counted together, repeats included. The second had more and other distortions, and handed up to twice as many forms to r²SCAN. HSE06 relaxed the lowest of them and further starts, with the charge +3, +2, +1, 0, −1 or −2. Each charge's lowest state was then solved again, in every functional, with a free spin and a search for lower electronic states. A charge counts only if it stays at the defect. Its periodic images are removed by this study's own solution of Komsa and Pasquarello's model, with a Gaussian charge and a fitted dipole between layers of calculated permittivity, lined up at the far atoms. As a check, HSE06 relaxed each state again in a cell of twice the area, without that search. A layer's band edges are calculated apart, in the same functional on a k-mesh, and lined up by the potential at its inner atoms. They are the bulk material's, and lack a thin layer's confinement, though a monolayer's are those of the lone sheet. A crystal's have r²SCAN's shift from spin–orbit coupling, which nothing else has, and a glass's lie in the tails of its bands. No energy has vibrations or temperature.", "known_errors": "Against 10 measured levels of dangling bonds at Si and SiC under SiO₂, HSE06 was 0.58 eV off on average (28% of the gap). That failed our check, as it did no better between like cases than predicting no change. On Si its +1/0 levels were on average 0.31 eV too low (28%), and its 0/−1 levels 0.13 eV too high (12%). On SiC those of a C adatom over a second-layer C, which may not be the measured centre, were 2.01 eV too high (62%). Against 46 measured levels of main-group defects in bulk crystals, placed in the middle of such stacks' channels, HSE06 gave a value for 43, and was 0.13 eV off on average (7% of the gap). That missed our marks, but beat predicting no change between like cases. Against 24 measured levels of transition metals placed likewise, HSE06 was 0.18 eV off on average (13% of the gap). That passed our check. Against 7 measured valence offsets of heterojunctions, HSE06 was 0.12 eV off on average (23% of their size). That missed our marks, but beat predicting no change between like cases. HSE06's isotropic hyperfine couplings were a median of 22% from 9 measured ones. That missed our marks, but beat predicting no change between like cases. A 4×4 k-mesh moved r²SCAN's formation energies of seven defects by up to 0.03 eV (about 1%) in a stack on Si that is 12 Å wide, and a Si vacancy's by 0.18 eV (about 5%) in one of 11 Å. The search for forms had one round unless the method says two, and it can miss a lower one, above all in a glass. After one round, a harder search put some charge over 0.1 eV lower in r²SCAN in 18 of 70 random defects, by 0.55 eV on average (19% of those formation energies) and up to 1.3. After two, a third round did so in 8 of 50 others, by 0.47 eV on average (23% of those formation energies) and up to 1.0. A state with fewer than two unpaired electrons had our DFT code's light search for lower electronic states, and its standard one lowered none of 180 such states. In 139 defects, VASP's r²SCAN levels on the same structures differed by 0.02 eV on average (0.8% of the first layer's HSE06 gap).", "conventions": "Edges, levels and orbitals count from each functional's own valence edge of GaN, where that layer comes nearest to the defect. A formation energy has the Fermi level there, and exchanges atoms with N₂ molecules. Atoms keep their numbers in the clean stack. The near atoms' places count from the defect's centre, with z across the layers. Each is at its periodic image nearest that, so a bond may cross the cell's edge. An IAO charge is an atom's charge in our DFT code's intrinsic atomic orbitals. A distortion includes any shift of whole layers against each other, which so small a cell can exaggerate.", "the_site_in_the_clean_stack_in_HSE06": {"atoms": [{"atom": "N75", "bonds_angstrom": ["Ga 1.944", "Ga 1.944", "Ga 1.944", "Ga 1.960"], "bond_angles_degrees": [109.0, 109.0, 109.0, 109.9, 109.9, 109.9], "iao_charge": -0.85}], "distances_between_its_neighbours_angstrom": [3.18, 3.18, 3.18, 3.18, 3.18, 3.18]}, "band_edges_eV": {"HSE06": {"GaN": {"valence": 0.0, "conduction": 3.21}, "Al₀.₅Ga₀.₅N": {"valence": -0.22, "conduction": 3.92}}, "HISS": {"GaN": {"valence": 0.0, "conduction": 4.06}, "Al₀.₅Ga₀.₅N": {"valence": -0.26, "conduction": 4.8}}, "TASK": {"GaN": {"valence": 0.0, "conduction": 3.11}, "Al₀.₅Ga₀.₅N": {"valence": -0.23, "conduction": 3.94}}, "r²SCAN": {"GaN": {"valence": 0.0, "conduction": 2.36}, "Al₀.₅Ga₀.₅N": {"valence": -0.22, "conduction": 3.13}}, "G₀W₀ from HSE06, in the bulk crystal, on HSE06's scale, with no like correction to the defect's levels": {"known_error": "G₀W₀'s edges aren't shown to be better than the hybrids'. It has no vertex terms or vibrations, its gap of Si is 1.41 eV, or 26% over the 1.12 measured at room temperature, and a start from r²SCAN made seven crystals' gaps 6 to 15% narrower.", "GaN": {"valence": -0.8, "conduction": 3.11}, "Al₀.₅Ga₀.₅N": {"valence": -1.09, "conduction": 3.9}}}, "lowest held charges as the Fermi level rises through the gap of GaN": {"HSE06": ["+3", "+1", "0", "−1"], "HISS": ["+3", "+1", "0", "−1"], "TASK": ["+1", "0", "−1"], "r²SCAN": ["+1"]}, "charge_transition_levels": [{"charges": "+3/+2", "eV": {"HSE06": 0.52, "HISS": 0.93, "TASK": 0.06, "r²SCAN": -0.07}, "against GaN": {"in the gap": ["HSE06", "HISS", "TASK"], "under the valence edge": ["r²SCAN"]}, "in_HSE06": {"both_charges_can_be_the_lowest": false, "mass_weighted_distortion_angstrom_root_u": 4.0, "from the edges of GaN, eV": {"over_valence": 0.52, "under_conduction": 2.69}, "from the edges of Al₀.₅Ga₀.₅N, eV": {"over_valence": 0.75, "under_conduction": 3.4}, "at the fixed atoms of charge +3": {"vertical_level_eV": 1.48, "relaxation_energy_eV": 0.95}, "at the fixed atoms of charge +2": {"vertical_level_eV": -0.35, "relaxation_energy_eV": 0.87}, "eV in a cell of twice the area": 0.51}}, {"charges": "+3/+1", "eV": {"HSE06": 0.47, "HISS": 0.89, "TASK": -0.03, "r²SCAN": -0.09}, "against GaN": {"in the gap": ["HSE06", "HISS"], "under the valence edge": ["TASK", "r²SCAN"]}, "in_HSE06": {"both_charges_can_be_the_lowest": true, "mass_weighted_distortion_angstrom_root_u": 7.6, "from the edges of GaN, eV": {"over_valence": 0.47, "under_conduction": 2.74}, "from the edges of Al₀.₅Ga₀.₅N, eV": {"over_valence": 0.7, "under_conduction": 3.45}, "eV in a cell of twice the area": 0.45}}, {"charges": "+2/+1", "eV": {"HSE06": 0.42, "HISS": 0.86, "TASK": -0.12, "r²SCAN": -0.11}, "against GaN": {"in the gap": ["HSE06", "HISS"], "under the valence edge": ["TASK", "r²SCAN"]}, "in_HSE06": {"both_charges_can_be_the_lowest": false, "mass_weighted_distortion_angstrom_root_u": 3.7, "from the edges of GaN, eV": {"over_valence": 0.42, "under_conduction": 2.79}, "from the edges of Al₀.₅Ga₀.₅N, eV": {"over_valence": 0.65, "under_conduction": 3.5}, "at the fixed atoms of charge +2": {"vertical_level_eV": 1.36, "relaxation_energy_eV": 0.94}, "at the fixed atoms of charge +1": {"vertical_level_eV": -0.4, "relaxation_energy_eV": 0.82}, "eV in a cell of twice the area": 0.4}}, {"charges": "+1/0", "eV": {"HSE06": 3.1, "HISS": 3.61, "TASK": 2.68, "r²SCAN": 2.43}, "against GaN": {"in the gap": ["HSE06", "HISS", "TASK"], "over the conduction edge": ["r²SCAN"]}, "in_HSE06": {"both_charges_can_be_the_lowest": true, "mass_weighted_distortion_angstrom_root_u": 3.2, "from the edges of GaN, eV": {"over_valence": 3.1, "under_conduction": 0.11}, "from the edges of Al₀.₅Ga₀.₅N, eV": {"over_valence": 3.32, "under_conduction": 0.82}, "at the fixed atoms of charge +1": {"vertical_level_eV": 3.73, "relaxation_energy_eV": 0.63}, "at the fixed atoms of charge 0": {"vertical_level_eV": 2.29, "relaxation_energy_eV": 0.81}, "eV in a cell of twice the area": 3.1}}, {"charges": "0/−1", "eV": {"HSE06": 3.16, "HISS": 3.66, "TASK": 2.72, "r²SCAN": 2.58}, "against GaN": {"in the gap": ["HSE06", "HISS", "TASK"], "over the conduction edge": ["r²SCAN"]}, "in_HSE06": {"both_charges_can_be_the_lowest": true, "mass_weighted_distortion_angstrom_root_u": 3.0, "from the edges of GaN, eV": {"over_valence": 3.16, "under_conduction": 0.05}, "from the edges of Al₀.₅Ga₀.₅N, eV": {"over_valence": 3.39, "under_conduction": 0.76}, "at the fixed atoms of charge 0": {"vertical_level_eV": 3.84, "relaxation_energy_eV": 0.68}, "at the fixed atoms of charge −1": {"vertical_level_eV": 2.4, "relaxation_energy_eV": 0.76}, "eV in a cell of twice the area": 3.18}}], "U = E(q+1) + E(q−1) − 2E(q), in eV, by q": {"+2": {"HSE06": -0.1, "HISS": -0.07, "TASK": -0.18, "r²SCAN": -0.04}, "+1": {"HSE06": 2.68, "HISS": 2.75, "TASK": 2.8, "r²SCAN": 2.54}, "0": {"HSE06": 0.06, "HISS": 0.05, "TASK": 0.04, "r²SCAN": 0.15}}, "charge_states": [{"charge": "+3", "formation_energy_eV": {"HSE06": 0.13, "HISS": -0.7, "r²SCAN": 2.0}, "in_HSE06": {"net_spin_moment_mu_B": 0, "atoms": [{"atom": "Ga96", "bonds_angstrom": {"N68": 1.86, "N69": 1.862, "N112": 1.869}, "bond_angles_degrees": [118.0, 118.1, 119.3], "iao_charge": 0.88, "iao_charge_in_the_clean_stack": 0.85}, {"atom": "Ga87", "bonds_angstrom": {"N67": 1.861, "N78": 1.863, "N103": 1.871}, "bond_angles_degrees": [118.0, 118.1, 119.2], "iao_charge": 0.89, "iao_charge_in_the_clean_stack": 0.85}, {"atom": "Ga83", "bonds_angstrom": {"N79": 1.862, "N71": 1.862, "N99": 1.871}, "bond_angles_degrees": [118.1, 118.1, 119.1], "iao_charge": 0.89, "iao_charge_in_the_clean_stack": 0.85}, {"atom": "Ga59", "bonds_angstrom": {"N39": 1.869, "N48": 1.869, "N35": 1.869}, "bond_angles_degrees": [119.6, 119.9, 120.0], "iao_charge": 0.88, "iao_charge_in_the_clean_stack": 0.86}], "distances_across_the_defect_angstrom": {"Ga96–Ga87": 3.87, "Ga96–Ga83": 3.87, "Ga87–Ga83": 3.87, "Ga96–Ga59": 3.98, "Ga83–Ga59": 3.99, "Ga87–Ga59": 3.99}, "largest_move_of_a_host_atom_angstrom": {"within 5 Å": 0.58, "beyond": 0.11}, "localised_orbitals": [{"eV": 1.38, "spin": "both", "filling": 0.0, "share_on_the_near_atoms": 0.85, "largest_shares": {"Ga87": 0.16, "Ga96": 0.16, "Ga83": 0.15, "Ga59": 0.07}}, {"eV": 3.76, "spin": "both", "filling": 0.0, "share_on_the_near_atoms": 0.56, "largest_shares": {"Ga87": 0.17, "Ga83": 0.07, "Ga96": 0.06, "N78": 0.04}}, {"eV": 3.87, "spin": "both", "filling": 0.0, "share_on_the_near_atoms": 0.6, "largest_shares": {"Ga83": 0.16, "Ga96": 0.13, "N69": 0.04, "N71": 0.04}}], "included_correction_for_periodic_images_eV": 0.82, "near_atoms_angstrom": {"Ga96": [-1.94, -1.12, 0.76], "Ga83": [0.0, 2.24, 0.77], "Ga87": [1.94, -1.12, 0.77], "Ga59": [0.0, 0.0, -2.54], "N112": [-1.6, -0.92, 2.59], "N103": [1.6, -0.92, 2.59], "N99": [0.0, 1.84, 2.6], "N68": [-3.19, 0.01, -0.02], "N67": [3.19, 0.01, -0.02], "N79": [-1.6, 2.76, -0.02], "N71": [1.61, 2.76, -0.02], "N69": [-1.59, -2.77, -0.02], "N78": [1.59, -2.77, -0.02], "N39": [1.62, -0.93, -2.61], "N35": [0.0, 1.87, -2.61], "N48": [-1.62, -0.94, -2.62], "Ga123": [0.0, 0.0, 3.23]}}, "change of HSE06's formation energy in a cell of twice the area, eV": 0.04}, {"charge": "+2", "formation_energy_eV": {"HSE06": 0.65, "HISS": 0.23, "r²SCAN": 1.94}, "in_HSE06": {"net_spin_moment_mu_B": 1, "atoms": [{"atom": "Ga96", "bonds_angstrom": {"N68": 1.892, "N69": 1.894, "N112": 1.9}, "bond_angles_degrees": [114.3, 114.4, 115.0], "iao_charge": 0.77, "iao_charge_in_the_clean_stack": 0.85}, {"atom": "Ga87", "bonds_angstrom": {"N67": 1.893, "N78": 1.894, "N103": 1.901}, "bond_angles_degrees": [114.4, 114.4, 115.0], "iao_charge": 0.77, "iao_charge_in_the_clean_stack": 0.85}, {"atom": "Ga83", "bonds_angstrom": {"N79": 1.893, "N71": 1.893, "N99": 1.901}, "bond_angles_degrees": [114.4, 114.5, 114.9], "iao_charge": 0.77, "iao_charge_in_the_clean_stack": 0.85}, {"atom": "Ga59", "bonds_angstrom": {"N39": 1.879, "N35": 1.879, "N48": 1.88}, "bond_angles_degrees": [117.5, 117.7, 117.7], "iao_charge": 0.83, "iao_charge_in_the_clean_stack": 0.86}], "distances_across_the_defect_angstrom": {"Ga96–Ga83": 3.5, "Ga96–Ga87": 3.51, "Ga87–Ga83": 3.51, "Ga96–Ga59": 3.62, "Ga83–Ga59": 3.63, "Ga87–Ga59": 3.63}, "largest_move_of_a_host_atom_angstrom": {"within 5 Å": 0.35, "beyond": 0.03}, "hirshfeld_spins": {"Ga83": 0.15, "Ga87": 0.15, "Ga96": 0.15, "Ga59": 0.09}, "hyperfine_couplings_MHz": [{"atom": "Ga83", "isotope": "Ga-69", "isotropic": 76.8, "principal_values": [46.2, 46.4, 137.8]}, {"atom": "Ga96", "isotope": "Ga-69", "isotropic": 76.3, "principal_values": [45.7, 45.8, 137.3]}, {"atom": "Ga87", "isotope": "Ga-69", "isotropic": 75.9, "principal_values": [45.4, 45.5, 136.8]}, {"atom": "Ga59", "isotope": "Ga-69", "isotropic": -30.4, "principal_values": [-43.9, -43.9, -3.3]}], "localised_orbitals": [{"eV": -0.15, "spin": "up", "filling": 1.0, "share_on_the_near_atoms": 0.82, "largest_shares": {"Ga83": 0.14, "Ga87": 0.14, "Ga96": 0.14, "Ga59": 0.08}}, {"eV": 1.21, "spin": "down", "filling": 0.0, "share_on_the_near_atoms": 0.85, "largest_shares": {"Ga96": 0.15, "Ga83": 0.15, "Ga87": 0.15, "Ga59": 0.09}}, {"eV": 3.33, "spin": "up", "filling": 0.0, "share_on_the_near_atoms": 0.46, "largest_shares": {"Ga96": 0.12, "Ga83": 0.1, "N69": 0.03, "Ga87": 0.03}}, {"eV": 3.49, "spin": "up", "filling": 0.0, "share_on_the_near_atoms": 0.75, "largest_shares": {"Ga87": 0.25, "Ga83": 0.13, "Ga96": 0.07, "N78": 0.06}}], "included_correction_for_periodic_images_eV": 0.37, "near_atoms_angstrom": {"Ga96": [-1.75, -1.01, 0.7], "Ga83": [0.0, 2.02, 0.7], "Ga87": [1.75, -1.01, 0.7], "Ga59": [0.0, 0.0, -2.31], "N112": [-1.59, -0.92, 2.59], "N68": [-3.18, 0.01, -0.01], "N79": [-1.6, 2.75, -0.01], "N67": [3.18, 0.01, -0.01], "N99": [0.0, 1.84, 2.59], "N103": [1.59, -0.92, 2.59], "N71": [1.6, 2.75, -0.01], "N69": [-1.58, -2.76, -0.01], "N78": [1.58, -2.76, -0.01], "N39": [1.61, -0.93, -2.59], "N35": [0.0, 1.86, -2.59], "N48": [-1.61, -0.93, -2.6], "Ga123": [0.0, 0.0, 3.24]}}, "change of HSE06's formation energy in a cell of twice the area, eV": 0.03}, {"charge": "+1", "formation_energy_eV": {"HSE06": 1.07, "HISS": 1.09, "r²SCAN": 1.83}, "in_HSE06": {"net_spin_moment_mu_B": 0, "atoms": [{"atom": "Ga96", "bonds_angstrom": {"N68": 1.93, "N69": 1.93, "N112": 1.937}, "bond_angles_degrees": [109.8, 109.8, 110.4], "iao_charge": 0.69, "iao_charge_in_the_clean_stack": 0.85}, {"atom": "Ga87", "bonds_angstrom": {"N78": 1.93, "N67": 1.93, "N103": 1.939}, "bond_angles_degrees": [109.9, 109.9, 110.4], "iao_charge": 0.69, "iao_charge_in_the_clean_stack": 0.85}, {"atom": "Ga83", "bonds_angstrom": {"N79": 1.93, "N71": 1.93, "N99": 1.939}, "bond_angles_degrees": [109.8, 109.9, 110.3], "iao_charge": 0.69, "iao_charge_in_the_clean_stack": 0.85}, {"atom": "Ga59", "bonds_angstrom": {"N39": 1.91, "N35": 1.91, "N48": 1.911}, "bond_angles_degrees": [112.9, 113.0, 113.0], "iao_charge": 0.75, "iao_charge_in_the_clean_stack": 0.86}], "distances_across_the_defect_angstrom": {"Ga96–Ga83": 3.19, "Ga87–Ga83": 3.2, "Ga96–Ga87": 3.2, "Ga96–Ga59": 3.27, "Ga83–Ga59": 3.27, "Ga87–Ga59": 3.28}, "largest_move_of_a_host_atom_angstrom": {"within 5 Å": 0.1, "beyond": 0.01}, "localised_orbitals": [{"eV": -0.2, "spin": "both", "filling": 1.0, "share_on_the_near_atoms": 0.76, "largest_shares": {"Ga83": 0.11, "Ga96": 0.11, "Ga87": 0.11, "Ga59": 0.09}}, {"eV": 3.56, "spin": "both", "filling": 0.0, "share_on_the_near_atoms": 0.48, "largest_shares": {"Ga96": 0.11, "Ga83": 0.1, "Ga87": 0.05, "Ga59": 0.04}}, {"eV": 3.67, "spin": "both", "filling": 0.0, "share_on_the_near_atoms": 0.71, "largest_shares": {"Ga59": 0.24, "Ga96": 0.08, "Ga83": 0.06, "Ga87": 0.06}}, {"eV": 3.72, "spin": "both", "filling": 0.0, "share_on_the_near_atoms": 0.75, "largest_shares": {"Ga87": 0.23, "Ga83": 0.13, "Ga96": 0.08, "N78": 0.05}}], "included_correction_for_periodic_images_eV": 0.1, "near_atoms_angstrom": {"Ga83": [0.0, 1.84, 0.64], "Ga96": [-1.6, -0.92, 0.64], "Ga87": [1.6, -0.92, 0.64], "Ga59": [0.0, 0.0, -2.06], "N112": [-1.58, -0.91, 2.58], "N79": [-1.58, 2.74, -0.01], "N71": [1.58, 2.74, 0.0], "N69": [-1.58, -2.74, 0.0], "N99": [0.0, 1.83, 2.58], "N78": [1.58, -2.74, -0.01], "N68": [-3.16, 0.0, 0.0], "N103": [1.58, -0.91, 2.58], "N67": [3.16, 0.0, 0.0], "N35": [0.0, 1.84, -2.58], "N39": [1.59, -0.92, -2.58], "N48": [-1.59, -0.92, -2.58], "Ga123": [0.0, 0.0, 3.25]}}, "change of HSE06's formation energy in a cell of twice the area, eV": 0.01}, {"charge": "0", "formation_energy_eV": {"HSE06": 4.17, "HISS": 4.7, "r²SCAN": 4.26}, "in_HSE06": {"net_spin_moment_mu_B": 1, "atoms": [{"atom": "Ga96", "bonds_angstrom": {"N68": 1.947, "N69": 1.948, "N112": 2.005}, "bond_angles_degrees": [105.5, 105.7, 110.6], "iao_charge": 0.62, "iao_charge_in_the_clean_stack": 0.85}, {"atom": "Ga87", "bonds_angstrom": {"N67": 1.949, "N103": 1.961, "N78": 1.996}, "bond_angles_degrees": [105.3, 106.0, 110.9], "iao_charge": 0.62, "iao_charge_in_the_clean_stack": 0.85}, {"atom": "Ga83", "bonds_angstrom": {"N71": 1.95, "N99": 1.961, "N79": 1.994}, "bond_angles_degrees": [105.4, 106.0, 111.2], "iao_charge": 0.61, "iao_charge_in_the_clean_stack": 0.85}, {"atom": "Ga59", "bonds_angstrom": {"N48": 1.944, "N39": 1.959, "N35": 1.962}, "bond_angles_degrees": [105.1, 111.0, 111.0], "iao_charge": 0.63, "iao_charge_in_the_clean_stack": 0.86}], "distances_across_the_defect_angstrom": {"Ga87–Ga83": 2.93, "Ga96–Ga59": 2.95, "Ga96–Ga87": 3.12, "Ga96–Ga83": 3.14, "Ga87–Ga59": 3.18, "Ga83–Ga59": 3.19}, "largest_move_of_a_host_atom_angstrom": {"within 5 Å": 0.15, "beyond": 0.04}, "hirshfeld_spins": {"Ga59": 0.15, "Ga83": 0.14, "Ga87": 0.13, "Ga96": 0.12}, "hyperfine_couplings_MHz": [{"atom": "Ga59", "isotope": "Ga-69", "isotropic": 799.1, "principal_values": [760.8, 764.4, 872.1]}, {"atom": "Ga83", "isotope": "Ga-69", "isotropic": 761.9, "principal_values": [727.2, 728.4, 830.2]}, {"atom": "Ga87", "isotope": "Ga-69", "isotropic": 656.9, "principal_values": [625.1, 625.5, 720.0]}, {"atom": "Ga96", "isotope": "Ga-69", "isotropic": 624.5, "principal_values": [595.2, 595.4, 682.8]}], "localised_orbitals": [{"eV": -0.26, "spin": "up", "filling": 1.0, "share_on_the_near_atoms": 0.48, "largest_shares": {"Ga87": 0.06, "Ga83": 0.06, "Ga96": 0.06, "Ga59": 0.05}}, {"eV": 0.02, "spin": "down", "filling": 1.0, "share_on_the_near_atoms": 0.75, "largest_shares": {"Ga96": 0.11, "Ga87": 0.11, "Ga83": 0.11, "Ga59": 0.09}}, {"eV": 2.52, "spin": "up", "filling": 1.0, "share_on_the_near_atoms": 0.83, "largest_shares": {"Ga59": 0.14, "Ga83": 0.14, "Ga87": 0.13, "Ga96": 0.12}}, {"eV": 3.71, "spin": "down", "filling": 0.0, "share_on_the_near_atoms": 0.65, "largest_shares": {"Ga83": 0.11, "Ga59": 0.1, "Ga96": 0.1, "Ga87": 0.1}}, {"eV": 4.04, "spin": "down", "filling": 0.0, "share_on_the_near_atoms": 0.35, "largest_shares": {"Ga59": 0.09, "Ga87": 0.05, "Ga96": 0.03, "Ga83": 0.03}}, {"eV": 4.13, "spin": "up", "filling": 0.0, "share_on_the_near_atoms": 0.54, "largest_shares": {"Ga96": 0.1, "Ga87": 0.08, "Ga59": 0.07, "Ga83": 0.07}}], "included_correction_for_periodic_images_eV": 0.0, "near_atoms_angstrom": {"Ga96": [-1.55, -0.9, 0.51], "Ga87": [1.57, -0.78, 0.68], "Ga83": [0.11, 1.76, 0.68], "Ga59": [-0.1, -0.06, -1.93], "N112": [-1.55, -0.9, 2.51], "N78": [1.57, -2.67, 0.02], "N79": [-1.52, 2.7, 0.02], "N35": [0.0, 1.79, -2.56], "N39": [1.55, -0.9, -2.56], "N68": [-3.19, 0.0, -0.02], "N69": [-1.6, -2.77, -0.02], "N67": [3.21, 0.02, 0.0], "N103": [1.61, -0.91, 2.63], "N99": [0.01, 1.85, 2.64], "N71": [1.63, 2.78, 0.0], "Ga123": [0.01, 0.01, 3.24], "N48": [-1.66, -0.96, -2.66]}}, "change of HSE06's formation energy in a cell of twice the area, eV": 0.01, "higher_forms_without_the_electronic_search": {"r²SCAN": [{"eV_higher": 0.03, "net_spin_moment_mu_B": 1}]}}, {"charge": "−1", "formation_energy_eV": {"HSE06": 7.33, "HISS": 8.36, "r²SCAN": 6.84}, "in_HSE06": {"net_spin_moment_mu_B": 0, "atoms": [{"atom": "Ga96", "bonds_angstrom": {"N68": 1.967, "N69": 1.969, "N112": 2.102, "Ga59": 2.67}, "bond_angles_degrees": [97.8, 98.2, 101.1, 101.3, 110.3, 146.0], "iao_charge": 0.55, "iao_charge_in_the_clean_stack": 0.85}, {"atom": "Ga87", "bonds_angstrom": {"N67": 1.97, "N103": 1.987, "N78": 2.083, "Ga83": 2.666}, "bond_angles_degrees": [97.6, 98.1, 100.8, 101.8, 111.5, 145.6], "iao_charge": 0.54, "iao_charge_in_the_clean_stack": 0.85}, {"atom": "Ga83", "bonds_angstrom": {"N71": 1.973, "N99": 1.987, "N79": 2.076, "Ga87": 2.666}, "bond_angles_degrees": [97.9, 98.1, 101.1, 101.8, 111.8, 144.8], "iao_charge": 0.54, "iao_charge_in_the_clean_stack": 0.85}, {"atom": "Ga59", "bonds_angstrom": {"N48": 1.974, "N39": 2.009, "N35": 2.015, "Ga96": 2.67}, "bond_angles_degrees": [81.9, 99.2, 109.4, 109.5, 126.7, 126.7], "iao_charge": 0.54, "iao_charge_in_the_clean_stack": 0.86}], "distances_across_the_defect_angstrom": {"Ga87–Ga83": 2.67, "Ga96–Ga59": 2.67, "Ga96–Ga87": 3.08, "Ga96–Ga83": 3.11, "Ga87–Ga59": 3.13, "Ga83–Ga59": 3.15}, "new_bonds_angstrom": {"Ga59–Ga96": 2.67, "Ga83–Ga87": 2.67}, "largest_move_of_a_host_atom_angstrom": {"within 5 Å": 0.3, "beyond": 0.07}, "localised_orbitals": [{"eV": 0.06, "spin": "both", "filling": 1.0, "share_on_the_near_atoms": 0.56, "largest_shares": {"Ga87": 0.07, "Ga96": 0.06, "Ga83": 0.06, "Ga59": 0.06}}, {"eV": 2.62, "spin": "both", "filling": 1.0, "share_on_the_near_atoms": 0.84, "largest_shares": {"Ga59": 0.14, "Ga83": 0.13, "Ga87": 0.13, "Ga96": 0.13}}, {"eV": 4.75, "spin": "both", "filling": 0.0, "share_on_the_near_atoms": 0.58, "largest_shares": {"Ga83": 0.12, "Ga87": 0.12, "Ga96": 0.06, "N79": 0.05}}, {"eV": 4.93, "spin": "both", "filling": 0.0, "share_on_the_near_atoms": 0.45, "largest_shares": {"Ga96": 0.1, "Ga59": 0.08, "Ga87": 0.04, "Ga83": 0.04}}], "included_correction_for_periodic_images_eV": 0.08, "near_atoms_angstrom": {"Ga96": [-1.5, -0.88, 0.36], "Ga87": [1.55, -0.64, 0.72], "Ga83": [0.23, 1.68, 0.72], "Ga59": [-0.19, -0.12, -1.84], "N112": [-1.53, -0.89, 2.46], "N78": [1.56, -2.61, 0.05], "N79": [-1.47, 2.66, 0.04], "N35": [-0.01, 1.76, -2.54], "N39": [1.52, -0.89, -2.55], "N68": [-3.22, 0.0, -0.03], "Ga123": [0.03, 0.02, 3.22], "N69": [-1.62, -2.81, -0.03], "N67": [3.25, 0.04, 0.0], "N103": [1.64, -0.91, 2.68], "N71": [1.67, 2.82, 0.01], "N99": [0.03, 1.88, 2.69], "N48": [-1.72, -1.0, -2.72]}}, "change of HSE06's formation energy in a cell of twice the area, eV": 0.03, "higher_forms_without_the_electronic_search": {"r²SCAN": [{"eV_higher": 0.06, "net_spin_moment_mu_B": 0, "new_bonds_angstrom": {"Ga59–Ga87": 2.65, "Ga83–Ga96": 2.65}}]}}], "to_add_to_HSE06's_formation_energies_eV": {"with N from GaN that is in equilibrium with the element Ga": -1.12}, "charges_tried_and_not_held": {"HSE06": {"−2": "an electron lay in the stack's own empty states, wholly or in part"}, "r²SCAN": {"−2": "an electron lay in the stack's own empty states, wholly or in part", "−3": "an electron lay in the stack's own empty states, wholly or in part", "−4": "an electron lay in the stack's own empty states, wholly or in part"}}, "agreement_of_the_functionals": {"formation_energies_of_one_sign": "4 of 5"}, "run_times": ["r²SCAN relaxation in our DFT code, 16 runs (319 to 320 atoms): 85 to 502 s each on 16 vCPUs (AMD EPYC, Intel Xeon, Intel Xeon 6975P-C).", "search of the defect's forms with the learned potential PET-MAD, 2 runs (319 atoms): 309 to 348 s each on 16 vCPUs (AMD EPYC).", "r²SCAN single point with a search for lower states in our DFT code, 6 runs (319 to 320 atoms): 108 to 333 s each on 32 vCPUs (AMD EPYC, Intel Xeon).", "r²SCAN rough single points on the proposed forms in our DFT code, 4 runs (319 atoms): 176 to 577 s each on 16 vCPUs (AMD EPYC, Intel Xeon).", "r²SCAN relaxation in our DFT code, 13 runs (319 atoms): 119 to 593 s each on 32 vCPUs (AMD EPYC, Intel Xeon).", "relaxations with a learned potential, and not DFT, 10 runs (319 atoms): 7 to 13 s each on one shared H100.", "HSE06 relaxation in our DFT code, 7 runs (319 to 320 atoms): 254 to 1,250 s each on 32 vCPUs (AMD EPYC, AMD EPYC 9755, Intel Xeon).", "HSE06 single point with a search for lower states in our DFT code (320 atoms): 49 s on one H200.", "HSE06 single point with a search for lower states in our DFT code, 13 runs (319 atoms): 48 to 83 s each on one H100.", "HISS single point with a search for lower states in our DFT code, 5 runs (319 atoms): 61 to 79 s each on one H100.", "HISS single point with a search for lower states in our DFT code (320 atoms): 75 s on one H200.", "TASK single point with a search for lower states in our DFT code, 5 runs (319 atoms): 16 to 24 s each on one H100.", "TASK single point with a search for lower states in our DFT code (320 atoms): 121 s on 32 vCPUs (AMD EPYC).", "HSE06 relaxation in our DFT code (640 atoms): 41 s on one H200.", "HSE06 relaxation in our DFT code, 5 runs (639 atoms): 45 to 102 s each on one H100."]}